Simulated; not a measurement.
{"formula": "CaZnSn", "space_group": "Pnma", "property": "Mössbauer parameters", "of": {"nucleus": "119Sn"}, "method": {"name": "r²SCAN", "program": "dft", "known_error": "In our tests its isomer shifts missed 27 measured ones by 0.12 mm/s on average, and its splittings were typically a quarter off, and too large for tin(II)."}, "notes": ["The parameters are for atoms at rest. Velocities are for the γ ray of 23.87 keV. The splitting has the sign of eQVzz, for the excited level's tabulated quadrupole moment Q of −132 mb (Stone, IAEA, INDC(NDS)-0833, 2021).", "The isomer shift is against CaSnO₃ or SnO₂, from the density at the nucleus by a straight line that is fitted to the measured shifts of 27 sites. How well it ranks similar crystals hasn't been tested.", "Spin–orbit coupling is left out, which can move the gradients at and beside Sn. In our tests it moved some heavy elements' by next to nothing, and Bi's in Bi₂Se₃ by over half.", "Where the asymmetry is near 1, the signs and Vzz's axis say little."], "caution": "The crystal's structure or ground state is in some doubt; see the notes after the results.", "structure": {"cell": {"a": 7.678, "b": 4.647, "c": 7.988}, "sites": [["Ca", "4c", 0.0017, 0.25, 0.2101], ["Zn", "4c", 0.3256, 0.25, 0.9166], ["Sn", "4c", 0.2142, 0.25, 0.5908]], "relaxed_in": "r²SCAN", "starting_structure": "a calculated one from the Open Quantum Materials Database"}, "values": {"sites": {"Sn": {"isomer_shift_mm_per_s": 1.78, "quadrupole_splitting_mm_per_s": 0.44, "Vzz_1e21_V_per_m2": -4.8, "asymmetry": 0.82, "Vzz_axis": "at 78° to its shortest bond (to Zn)"}}}, "ground_state": {"method": "r²SCAN", "program": "dft", "energy_above_hull_meV_per_atom": 23, "magnetic_order": "none"}, "notes_on_the_results": {"notes": ["By Löwdin's projections, Sn's valence shell holds 1.53 s and 3.80 p electrons, of which the p orbital along the axis of Vzz holds 1.31 electrons, and the two across it 1.25 each on average. These counts move charge from anions to cations, so they compare only between sites with like neighbours, and to about 0.03 electron. In our tests an imbalance of under 0.2 electron followed the gradient poorly. In a few test crystals an s electron was worth about +3.6 mm/s of shift, and a p electron −0.4.", "The remaining notes are on the crystal's structure and ground state.", "The crystal lies 23 meV per atom above another structure of this formula, a measured one (COD 1527393) in space group P6_3mc."]}, "run_times": {"this_property": ["r²SCAN single point with electric field gradients, 2 runs (12 atoms): 15 s (320 k-points) and 30 s (648 k-points) on 16 vCPUs (Intel Xeon).", "r²SCAN single point (12 atoms, 320 k-points): 17 s on 16 vCPUs (Intel Xeon).", "Together these used 17 vCPU-minutes."]}}